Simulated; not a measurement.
{"material": "amorphous SiO₂/largely crystalline HfO₂ with an oxide layer of 75% Mo and 25% Pa", "family": "dipole layers between amorphous silica and largely crystalline hafnia", "design": {"dopant": "Pa", "codopant": "Mo", "share": 75}, "added_cations_1e14_per_cm2": {"Mo": 5.44, "Pa": 1.81}, "method": "Learned potentials made this structure. NEP89 quenched the two films, and PET-MAD relaxed them, and then, with every mass set to 25 u, melted the middle of the stack at 5000 K, held it at 3200 K for 4.5 ps, cooled it to 1400 K in 9 ps and then to 100 K, and relaxed it. r²SCAN at 500 eV (PAW, Γ point, dipole correction) then relaxed it for up to 12 steps, towards 0.12 eV/Å. Atoms tagged 0 stayed where the potentials put them, and those tagged 2 moved as one body. The undoped stacks' and crystalline oxides' values were calculated beforehand in the DFT code, with the same PAW files. A threshold shift is the vacuum step of a blank, which is the same stack with a layer of HfO₂, less this stack's.", "check_against_measurements": "This method missed its check: for six elements, differences between mean shifts were 0.32 V off, where 0.25 was allowed and predicting no change gives 0.44. That supports a large change's direction, and not its size. The other quantities are unchecked. No measured shift was compared for Mo. No measured shift was compared for Pa.", "limits": "There is no silicon channel, gate metal or fixed charge, and the layer was put at the interface by hand. The potentials have no explicit long-range electrostatics. PET-MAD's energies favour large dipoles more than r²SCAN's do, so it probably exaggerates differences between layers. The slab's free faces can set its gap. The melt's height is fixed by an assumed volume for each oxide, which the added thickness mostly repeats.", "note": "This is one small glass. Its step scatters from glass to glass by 0.6 to 1.2 V, depending on the layer, so only the mean of many is a prediction. A state's shares are as the DFT code divides it among the atoms, and another division would give other shares.", "zero_of_the_shifts": "The blank only adds HfO₂ to HfO₂, which should shift nothing, yet its vacuum step lies 0.26 ± 0.05 V from that of the stack with no layer, for an unknown cause. So the zero of these shifts is unsure by about that much, and those from the blank were mostly more negative than the measured ones. This layer's mean shift is negative from the blank and positive from the stack with no layer, so the calculation doesn't show which way it moves a threshold.", "threshold_shift_of_all_cells_V": {"mean": -0.238, "standard_error": 0.08, "cells": 124, "mean_from_the_stack_with_no_layer": 0.026}, "r2SCAN": {"vacuum_step_hafnia_less_silica_eV": -1.082, "slab_gap_eV": 2.162, "highest_filled_state_shares": {"Si": 0.0, "O": 0.95, "Hf": 0.05, "Mo": 0.0, "Pa": 0.0}, "lowest_empty_state_shares": {"Si": 0.01, "O": 0.39, "Hf": 0.03, "Mo": 0.56, "Pa": 0.01}, "threshold_shift_V": -0.392, "largest_force_left_eV_per_angstrom": 0.073, "dopants": {"Mo": {"effective_coordination_number": 4.13, "oxygen_bond_angstrom": 1.801, "share_of_its_oxygens_on_Si": 0.12, "share_of_its_oxygens_on_Hf": 0.32}, "Pa": {"effective_coordination_number": 5.22, "oxygen_bond_angstrom": 2.158, "share_of_its_oxygens_on_Si": 0.31, "share_of_its_oxygens_on_Hf": 0.23}}, "Si_O_Si_bridges": 45, "oxygens_on_one_Si": 6, "O_O_bonds": 0}, "structure_from_the_learned_potentials": {"cell_angstrom": [10.5, 10.5, 31.0], "elements": "Si Si O O O O O Si O O Si O O O Si O O O Si O O Si Si O O O O Si O O O O Si O Si O Si O Si O O O O O Si O Si Si Si O O Si Si O O O O O O Si O O O O O Si O Si Si O Si O O O O Hf O Hf Hf Hf O O O O O O Hf Hf Hf O O O Hf Hf Hf O O O O O Hf O O O O Hf Hf O O Hf O Hf O O O Hf Hf O O O Hf Hf O O Hf O Hf Hf O Hf O Hf O O O O O O O O O O O O Mo O Mo O O O Mo O O O O O O O O O O Mo O O O Pa O Mo O O Pa O O O Mo", "tags": "0001110101000000110010010001101100011110110111111000000001011011000101102221221221121121121221121121222211112222121212121211112221221111111122221111111111111111111111111111111", "positions_angstrom": [[7.484, 8.54, 6.393], [7.099, 0.85, 6.382], [1.597, 6.34, 6.051], [5.904, 1.048, 12.33], [5.398, 4.757, 12.367], [8.342, 0.653, 11.568], [4.735, 9.194, 9.06], [2.28, 9.487, 11.868], [6.748, 2.186, 5.515], [10.074, 2.565, 11.714], [2.865, 2.581, 6.518], [6.34, 3.605, 7.626], [8.898, 7.745, 6.44], [1.711, 3.65, 6.081], [1.023, 4.974, 6.692], [5.766, 0.5, 7.281], [2.812, 4.877, 12.761], [7.757, 5.911, 11.803], [5.43, 6.338, 6.157], [4.28, 2.982, 5.878], [7.334, 3.189, 11.635], [6.027, 9.98, 8.532], [9.657, 0.68, 8.212], [10.058, 4.536, 10.01], [5.428, 6.012, 7.772], [2.886, 7.628, 8.008], [1.308, 4.886, 8.294], [3.98, 4.033, 12.044], [1.277, 6.369, 10.667], [9.919, 5.189, 6.5], [6.75, 0.186, 9.758], [9.812, 7.573, 11.826], [6.574, 5.019, 8.408], [10.076, 2.051, 9.006], [5.82, 3.424, 6.085], [1.647, 2.756, 10.298], [7.366, 1.744, 12.363], [3.839, 2.518, 12.654], [0.783, 7.008, 12.082], [6.456, 7.503, 5.727], [3.942, 1.342, 10.353], [7.682, 8.573, 11.012], [7.07, 8.876, 7.941], [1.818, 8.115, 12.658], [6.761, 4.686, 11.489], [6.384, 4.87, 9.95], [8.224, 7.437, 12.052], [4.334, 1.132, 11.944], [8.074, 10.034, 10.424], [3.097, 2.569, 8.117], [2.08, 8.963, 5.922], [1.762, 10.338, 6.752], [2.645, 7.499, 6.403], [8.332, 1.097, 7.402], [2.472, 10.2, 8.196], [7.482, 9.965, 5.581], [10.321, 6.966, 8.451], [2.533, 8.87, 10.392], [4.007, 6.961, 5.714], [0.484, 5.746, 9.399], [3.624, 10.245, 12.414], [2.395, 1.121, 5.997], [9.306, 10.058, 9.358], [3.862, 3.928, 10.416], [0.201, 0.15, 7.081], [9.241, 6.435, 7.33], [7.943, 5.784, 8.021], [0.053, 2.975, 10.247], [3.154, 8.936, 8.93], [1.102, 0.072, 11.938], [3.132, 2.634, 9.725], [5.884, 4.93, 5.429], [5.553, 4.181, 23.555], [5.556, 7.682, 23.548], [8.081, 0.688, 23.749], [7.95, 5.898, 20.302], [8.078, 7.686, 23.746], [4.297, 0.681, 25.132], [5.401, 0.639, 21.399], [9.546, 4.184, 25.144], [2.827, 7.678, 23.739], [1.099, 3.108, 13.855], [5.598, 9.84, 17.021], [0.306, 0.694, 23.55], [8.206, 1.887, 13.724], [6.698, 5.615, 21.818], [4.298, 4.179, 25.137], [2.494, 9.44, 20.096], [5.203, 8.418, 18.537], [5.587, 2.433, 25.512], [9.959, 9.066, 15.796], [0.302, 4.182, 23.561], [9.547, 7.685, 25.133], [0.02, 7.714, 21.488], [2.79, 2.588, 20.39], [3.147, 2.427, 25.566], [6.69, 2.374, 21.802], [4.136, 2.39, 21.818], [0.338, 9.436, 25.495], [3.243, 5.325, 15.167], [1.715, 9.432, 24.028], [0.305, 7.68, 23.55], [2.831, 0.684, 23.741], [3.148, 9.429, 25.553], [6.112, 4.612, 16.71], [7.754, 9.212, 20.241], [10.438, 4.101, 21.419], [9.091, 7.572, 19.962], [8.397, 5.94, 25.565], [9.55, 0.685, 25.135], [5.558, 0.692, 23.553], [1.711, 2.432, 24.04], [0.904, 10.054, 17.836], [5.586, 9.432, 25.499], [1.453, 2.573, 21.951], [6.963, 5.934, 24.037], [5.555, 3.942, 21.479], [8.078, 4.185, 23.758], [4.39, 1.687, 19.418], [3.148, 5.934, 25.563], [0.124, 0.774, 21.511], [6.965, 9.436, 24.036], [9.398, 5.894, 21.788], [9.507, 2.356, 21.25], [2.561, 6.02, 20.068], [3.881, 9.944, 21.331], [4.296, 7.679, 25.127], [1.71, 5.929, 24.04], [8.4, 9.435, 25.564], [0.159, 4.422, 17.98], [0.337, 5.936, 25.511], [6.963, 2.435, 24.042], [3.876, 4.529, 20.394], [1.63, 0.843, 20.098], [6.805, 9.717, 21.937], [6.054, 10.15, 19.55], [1.516, 6.006, 21.793], [3.644, 9.865, 18.468], [9.398, 4.61, 19.616], [1.374, 9.343, 21.891], [8.399, 2.434, 25.571], [5.586, 5.933, 25.504], [0.339, 2.431, 25.514], [2.827, 4.18, 23.755], [1.544, 4.705, 14.195], [8.728, 3.789, 17.254], [0.496, 0.944, 16.722], [7.148, 10.14, 15.015], [1.95, 7.68, 16.172], [2.256, 5.549, 18.034], [2.983, 6.406, 16.569], [4.541, 7.097, 17.075], [7.851, 7.943, 16.479], [3.784, 7.581, 19.758], [9.406, 9.703, 13.562], [9.46, 9.615, 21.352], [8.719, 9.857, 18.625], [0.887, 4.808, 15.856], [1.191, 0.796, 15.103], [6.684, 4.337, 19.47], [6.421, 1.984, 17.655], [4.831, 0.785, 17.754], [0.921, 2.543, 17.531], [6.713, 7.499, 19.513], [10.118, 6.305, 17.567], [10.189, 1.047, 13.233], [1.334, 4.111, 19.822], [8.235, 8.874, 14.951], [0.49, 5.897, 13.284], [9.338, 1.119, 16.436], [9.792, 8.308, 17.754], [7.718, 7.704, 13.572], [3.812, 1.498, 16.623], [1.21, 7.747, 19.8], [7.029, 3.669, 17.756]]}, "structure_after_r2SCAN": {"cell_angstrom": [10.5, 10.5, 31.0], "elements": "Si Si O O O O O Si O O Si O O O Si O O O Si O O Si Si O O O O Si O O O O Si O Si O Si O Si O O O O O Si O Si Si Si O O Si Si O O O O O O Si O O O O O Si O Si Si O Si O O O O Hf O Hf Hf Hf O O O O O O Hf Hf Hf O O O Hf Hf Hf O O O O O Hf O O O O Hf Hf O O Hf O Hf O O O Hf Hf O O O Hf Hf O O Hf O Hf Hf O Hf O Hf O O O O O O O O O O O O Mo O Mo O O O Mo O O O O O O O O O O Mo O O O Pa O Mo O O Pa O O O Mo", "tags": "0001110101000000110010010001101100011110110111111000000001011011000101102221221221121121121221121121222211112222121212121211112221221111111122221111111111111111111111111111111", "positions_angstrom": [[7.484, 8.54, 6.393], [7.099, 0.85, 6.382], [1.597, 6.34, 6.051], [5.958, 1.083, 12.32], [5.449, 4.76, 12.364], [8.4, 0.648, 11.592], [4.735, 9.194, 9.06], [2.322, 9.506, 11.872], [6.748, 2.186, 5.515], [10.131, 2.554, 11.727], [2.865, 2.581, 6.518], [6.34, 3.605, 7.626], [8.898, 7.745, 6.44], [1.711, 3.65, 6.081], [1.023, 4.974, 6.692], [5.766, 0.5, 7.281], [2.88, 4.897, 12.791], [7.782, 5.956, 11.855], [5.43, 6.338, 6.157], [4.28, 2.982, 5.878], [7.414, 3.218, 11.668], [6.027, 9.98, 8.532], [9.657, 0.68, 8.212], [10.071, 4.53, 10.016], [5.428, 6.012, 7.772], [2.886, 7.628, 8.008], [1.308, 4.886, 8.294], [4.03, 4.05, 12.043], [1.294, 6.354, 10.678], [9.919, 5.189, 6.5], [6.764, 0.169, 9.769], [9.872, 7.601, 11.838], [6.574, 5.019, 8.408], [10.076, 2.051, 9.006], [5.82, 3.424, 6.085], [1.672, 2.763, 10.289], [7.427, 1.76, 12.372], [3.884, 2.534, 12.646], [0.84, 7.023, 12.093], [6.456, 7.503, 5.727], [3.988, 1.376, 10.343], [7.72, 8.592, 11.067], [7.07, 8.876, 7.941], [1.887, 8.124, 12.657], [6.823, 4.709, 11.503], [6.445, 4.862, 9.959], [8.287, 7.472, 12.11], [4.387, 1.152, 11.928], [8.096, 10.04, 10.442], [3.097, 2.569, 8.117], [2.08, 8.963, 5.922], [1.762, 10.338, 6.752], [2.645, 7.499, 6.403], [8.332, 1.097, 7.402], [2.472, 10.2, 8.196], [7.482, 9.965, 5.581], [10.321, 6.966, 8.451], [2.529, 8.895, 10.391], [4.007, 6.961, 5.714], [0.488, 5.746, 9.403], [3.681, 10.26, 12.394], [2.395, 1.121, 5.997], [9.313, 10.056, 9.357], [3.873, 3.961, 10.417], [0.201, 0.15, 7.081], [9.241, 6.435, 7.33], [7.943, 5.784, 8.021], [0.077, 2.972, 10.243], [3.154, 8.936, 8.93], [1.141, 0.09, 12.004], [3.161, 2.658, 9.72], [5.884, 4.93, 5.429], [5.456, 4.041, 23.854], [5.459, 7.541, 23.848], [7.984, 0.548, 24.048], [7.876, 5.75, 20.602], [7.981, 7.546, 24.045], [4.2, 0.541, 25.432], [5.35, 0.483, 21.701], [9.45, 4.043, 25.443], [2.73, 7.538, 24.038], [1.158, 3.195, 13.971], [5.544, 9.561, 17.343], [0.209, 0.554, 23.85], [8.268, 1.854, 13.738], [6.623, 5.472, 22.111], [4.201, 4.039, 25.437], [2.436, 9.296, 20.433], [5.059, 8.181, 18.851], [5.49, 2.293, 25.811], [9.985, 9.313, 16.128], [0.206, 4.041, 23.86], [9.45, 7.544, 25.432], [-0.065, 7.571, 21.759], [2.724, 2.434, 20.688], [3.05, 2.287, 25.866], [6.608, 2.241, 22.095], [4.074, 2.236, 22.096], [0.242, 9.296, 25.794], [3.29, 5.527, 15.177], [1.618, 9.292, 24.327], [0.208, 7.54, 23.85], [2.734, 0.544, 24.041], [3.051, 9.289, 25.852], [5.938, 4.226, 16.995], [7.665, 9.038, 20.486], [10.371, 3.959, 21.733], [9.019, 7.408, 20.22], [8.3, 5.799, 25.865], [9.453, 0.545, 25.435], [5.461, 0.551, 23.852], [1.614, 2.291, 24.34], [0.73, 10.051, 18.167], [5.49, 9.292, 25.799], [1.381, 2.438, 22.254], [6.866, 5.794, 24.337], [5.468, 3.807, 21.79], [7.982, 4.044, 24.057], [4.272, 1.507, 19.662], [3.052, 5.794, 25.863], [0.054, 0.64, 21.808], [6.869, 9.296, 24.335], [9.306, 5.762, 22.092], [9.438, 2.22, 21.55], [2.476, 5.859, 20.34], [3.804, 9.827, 21.664], [4.199, 7.538, 25.427], [1.614, 5.788, 24.339], [8.303, 9.295, 25.863], [0.077, 4.286, 18.319], [0.24, 5.796, 25.811], [6.866, 2.295, 24.342], [3.796, 4.39, 20.701], [1.567, 0.697, 20.417], [6.758, 9.567, 22.218], [5.957, 9.981, 19.853], [1.422, 5.864, 22.063], [3.567, 9.67, 18.772], [9.343, 4.466, 19.934], [1.283, 9.191, 22.196], [8.302, 2.294, 25.871], [5.49, 5.793, 25.804], [0.242, 2.291, 25.814], [2.73, 4.04, 24.054], [1.66, 4.794, 14.247], [8.632, 3.727, 17.559], [0.249, 0.853, 16.956], [7.236, 10.058, 15.286], [1.788, 7.605, 16.594], [2.143, 5.358, 18.312], [2.768, 6.233, 16.778], [4.317, 6.833, 17.461], [8.155, 7.739, 16.515], [3.695, 7.434, 20.166], [9.55, 9.789, 13.773], [9.398, 9.498, 21.545], [8.554, 9.549, 18.774], [1.122, 4.95, 15.989], [0.911, 0.916, 15.287], [6.622, 4.169, 19.754], [6.47, 1.703, 18.089], [4.847, 0.557, 18.073], [0.776, 2.452, 17.731], [6.61, 7.318, 19.801], [10.08, 6.152, 17.837], [10.274, 1.119, 13.293], [1.259, 3.939, 20.123], [8.406, 8.885, 15.104], [0.571, 5.958, 13.341], [9.096, 1.167, 16.858], [9.844, 8.183, 17.971], [7.89, 7.781, 13.648], [3.944, 1.3, 16.87], [1.118, 7.62, 20.057], [6.959, 3.438, 18.071]]}, "run_times": ["melt and quench of 2 cells with the learned potential PET-MAD, 64 runs (175 atoms): 2,319 to 5,600 s each on 4 vCPUs (AMD EPYC, Intel Xeon).", "r²SCAN relaxation, 127 runs (175 atoms): 278 to 2,631 s each on 16 vCPUs (AMD EPYC, Intel Xeon).", "HSE06 single point, 4 runs (175 atoms): 526 to 1,227 s each on 16 vCPUs (AMD EPYC, Intel Xeon)."]}